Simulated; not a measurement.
{"formula": "CsCeSiSe4", "space_group": "P2_12_12_1", "property": "band gap and magnetic moments under pressure", "method": {"name": "r²SCAN+rVV10, from cells of slightly less and more volume with the shape and atoms relaxed, at 0 K", "program": "dft", "known_error": "In our tests of r²SCAN on nine mostly stiff crystals without moments, the gap's dE/d ln V was on average 1.0 eV from the measured one and its dE/dP 7 meV per GPa, though a soft crystal's error per GPa can be many times that, and those tests say nothing of a magnet's slopes."}, "notes": ["The remaining notes are on the crystal's structure and ground state.", "r²SCAN leaves the 4f electron of trivalent Ce at the Fermi level, which can make an insulator a metal. A partly filled 4f shell has several states in r²SCAN, and a calculation can end in one that is up to 0.1 eV per atom above the lowest.", "r²SCAN+rVV10 can choose the wrong magnetic order, or give one to a crystal that really has none."], "caution": "Some of these results are doubtful; see the notes after them.", "values": {"gap_slope_with_pressure_meV_per_GPa": -6.3, "gap_slope_with_log_volume_eV": 0.14, "least_direct_gap_slope_with_log_volume_eV": 0.14, "log_moment_slope_with_log_volume": 0.07, "hydrostatic_bulk_modulus_GPa": 21.5}, "structure": {"cell": {"a": 6.703, "b": 7.066, "c": 18.278}, "sites": [["Cs", "4a", -0.0024, 0.0081, 0.0329], ["Ce", "4a", 0.2084, 0.5198, 0.7256], ["Si", "4a", 0.214, 0.0169, 0.3383], ["Se", "4a", 0.0519, 0.5135, 0.087], ["Se", "4a", 0.067, 0.7438, 0.8604], ["Se", "4a", 0.1037, 0.2525, 0.8533], ["Se", "4a", 0.1228, 0.0594, 0.2196]], "relaxed_in": "r²SCAN+rVV10", "starting_structure": "a calculated one from the Materials Project"}, "ground_state": {"method": "r²SCAN+rVV10", "program": "dft", "energy_above_hull_meV_per_atom": 0, "band_gap_eV": 0.97, "magnetic_order": "ferromagnetic", "kind_of_order_is_decided_in_this_method": false}, "notes_on_the_results": {"notes": ["With 2% less and more volume (steps of 0.02 in ln V), and the shape and atoms relaxed, in the same magnetic order, the pressure changes by +0.45 and −0.41 GPa, which is a bulk modulus of 21.5 GPa. Each 1% of volume changes a by 0.40%, b by 0.24% and c by 0.36%.", "The r²SCAN+rVV10 gap changes by −3 meV when squeezed and by +2 meV when stretched, so dE/d ln V is 0.14 eV and dE/dP is −6.3 meV per GPa.", "The gap stays direct, so the least direct gap has nearly the same slope.", "The integral of the spin density's size, which is 0.16 μB per atom, changes by −0.15% when squeezed and by +0.15% when stretched, so d ln m/d ln V is 0.07. The net moment doesn't change.", "A slope of under 1 eV in the volume is within the method's error, so even its sign is unsure.", "The remaining notes are on the crystal's structure and ground state.", "The magnetic order is undecided, since the lowest states are too close to rank with confidence.", "Beside the open 4f shell of trivalent Ce, the gap in r²SCAN+rVV10 usually opens at the 4f levels, and one of this size was typically a third of HSE06's in our tests."]}, "run_times": {"this_property": ["r²SCAN+rVV10 relaxation in a fixed cell, with its SCF unconverged, 8 runs (28 atoms, 50 k-points, spin-polarised): 16 to 25 min each on 16 vCPUs (Intel Xeon), summing to 2.7 h.", "r²SCAN+rVV10 relaxation in a fixed cell, 8 runs (28 atoms, 50 k-points, spin-polarised): from 27 min (4 steps) to 78 min (6 steps) on 32 vCPUs, summing to 6.2 h.", "r²SCAN+rVV10 single point with band energies, 2 runs (28 atoms, 50 k-points, spin-polarised): 32 min (bands at 26 k-points) and 41 min (bands at 34 k-points) on 16 vCPUs (Intel Xeon).", "r²SCAN+rVV10 single point with band energies (28 atoms, 50 k-points, bands at 26 k-points, spin-polarised): 15 min on 32 vCPUs (Intel Xeon).", "Together these used 270 vCPU-hours."]}}